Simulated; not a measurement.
{"step": "iPr-amd* + NH3* → HiPr-amd* + NH2*", "abbreviations": {"HiPr-amd": "N,N'-diisopropylacetamidine, C8H18N2", "iPr-amd": "N,N'-diisopropylacetamidinate, C8H17N2"}, "face": "Co(0001)", "about": "Part of a network of reactions for the thermal atomic layer deposition of Co on itself. The slab was cut from the crystal at rev-vdW-DF2's lattice (a = 2.478, c = 4.003 Å), and is 6.0 Å thick, with its lowest 50% of atoms held. It's a magnet in rev-vdW-DF2, with up to 1.7 μB on an atom, and the learned potentials that proposed its structures take no spin. In rev-vdW-DF2's tests of this slab with Cl, CO and an adatom, a finer k-mesh than the energies' moved an energy of adsorption by up to 0.02 eV (1.2%), a wider cell (where the site was the same) by 0.01 eV (0.7%), and more held layers by 0.02 eV (0.9%), where the percentages are of those energies' mean size. r²SCAN+rVV10 makes the clean slab a stronger magnet than rev-vdW-DF2 does (1.80 μB an atom against 1.67), and can stand apart on it: counted from CH₄ and H₂, it puts a C atom 0.67 eV higher, against at most 0.13 on the pure metals without spin.", "method": "Plane-wave PAW DFT in our DFT code. rev-vdW-DF2 made the structures and vibrations, from starts that learned potentials proposed, and r²SCAN+rVV10, optB88-vdW and RPBE are single points on those structures. optB88-vdW is close kin to rev-vdW-DF2, so their agreement shows little, and RPBE has no dispersion, so it binds large fragments too weakly. A star marks what is adsorbed. Each fragment is alone in its cell on a clean face, where a film that grows is crowded and rough. Energies are electronic, with no zero-point energy unless they say so. The slab is Co100, with its lowest 50 atoms held, in a cell of 1.33 nm² by 25 Å, with a dipole correction. Its k-mesh is 2×2 shifted for structures and 2×2 shifted for energies, which are extrapolated from a Gaussian smearing of 0.2 eV. Each energy had a search for lower electronic states. rev-vdW-DF2's also tested for a magnet, and the other methods have spin only where it found one. Wavenumbers are with the slab held still, so by the reduced mass the stretch of a bond to one of its atoms is too low, by up to about half where that atom is much the lighter. Reactants and products are each at their lowest found, and apart, from runs that aren't among those timed here. Atoms count as bonded within 1.22 times the sum of their covalent radii plus 0.1 Å, and hollows of different stacking aren't told apart.", "search": "The learned potential PET-MAD began 18 scans and 40 guesses with the bonds half made, and refined the lowest, which it also tried at 24 other places. Another learned potential climbed from 32 copies of the lowest tops. DFT tried 4 of the lowest paths, and a lower one may exist. Moves between sites and conformers are taken to be faster than the step. One calculator jumped between all these structures, which is the likely cause of any warning on its trajectory's energy.", "known_errors": ["Against 15 barriers of small molecules on Ru, Rh, Ir and NiAl, derived from measurements (three are those of functionals that match molecular beams, one of them RPBE), the mean absolute error was 0.41 eV (46% of the mean size) in rev-vdW-DF2, 0.50 (55%) in r²SCAN+rVV10, 0.35 (39%) in optB88-vdW and 0.16 (18%) in RPBE. On average rev-vdW-DF2 put the 7 from the gas 0.56 eV (77%) too low, the 5 splittings on the surface 0.29 eV (31%) too low and the 3 recombinations 0.28 eV (22%) too high. In rev-vdW-DF2, 29 differences between them of over 0.2 eV (0.87 on average) were 58% off, and 86% had the right sign. So rev-vdW-DF2 missed our pass mark (0.2 eV and 25%, with differences under 50% off and 85% right in sign). RPBE met it. Trends between faces are barely tested. No measured case had a halogen, a precursor or a large ligand, or was on Mo or a silicide.", "A random 162 steps were searched again on PET-MAD alone, about three times as hard and from another seed. In rev-vdW-DF2 its top was over 0.1 eV lower (about 14% of a typical barrier) in 24, and that much higher in 11. Only 10 of the lower ones were converged saddles that lead to the products, and those were at most 0.5 eV lower.", "As a test of the program alone, VASP made r²SCAN+rVV10 single points on the same structures for 1099 steps of smaller fragments without spin. Its barriers differed from our DFT code's by a mean 0.004 eV (0.6% of their mean size), and by at most 0.03."], "outcome": "The top is a saddle that was converged on DFT's forces, with a negative curvature along its mode. DFT relaxations from its two sides gave the structures before and after it. Those could stop at 0.05 eV/Å, so either may be a shelf and no true minimum.", "top_above_the_reactants_eV": {"rev-vdW-DF2": 1.03, "r²SCAN+rVV10": 1.04, "optB88-vdW": 1.08, "RPBE": 1.38, "range": "0.35 eV, 31% of their mean size (0.05 eV without RPBE)"}, "reaction_energy_eV": {"rev-vdW-DF2": 0.29, "r²SCAN+rVV10": 0.48, "optB88-vdW": 0.34, "RPBE": 0.68, "range": "0.39 eV, 87% of their mean size (0.19 eV without RPBE)", "signs": "agree"}, "rates": {"about": "By transition-state theory, at kT/h over the highest in free energy of the top and the two sides, with no tunnelling, diffusion or count of equivalent paths. Where two fragments meet, a constant is per site, and is to be multiplied by both coverages. The adsorbate's atoms vibrate harmonically on a rigid slab, with imaginary modes and those under 50 cm⁻¹ raised to that, which understates the entropy of what is loosely bound.", "°C": [200, 300, 400], "forward": {"rev-vdW-DF2_zero_point_change_to_the_top_eV": -0.16, "rev-vdW-DF2_prefactor_over_the_top_at_300_°C_per_s": "5.4e+11", "log10_rate_constant_per_s": {"rev-vdW-DF2": [2.5, 4.1, 5.2], "r²SCAN+rVV10": [2.3, 4.0, 5.1], "optB88-vdW": [1.9, 3.6, 4.8], "RPBE": [-1.3, 1.0, 2.6], "range": [3.8, 3.1, 2.6], "range_without_RPBE": [0.6, 0.5, 0.4]}}, "backward": {"rev-vdW-DF2_zero_point_change_to_the_top_eV": -0.13, "rev-vdW-DF2_prefactor_over_the_top_at_300_°C_per_s": "2.0e+13", "log10_rate_constant_per_s": {"rev-vdW-DF2": [6.9, 8.1, 8.9], "r²SCAN+rVV10": [8.7, 9.5, 10.1], "optB88-vdW": [6.8, 8.0, 8.8], "RPBE": [7.3, 8.4, 9.2], "range": [1.9, 1.5, 1.3], "range_without_RPBE": [1.9, 1.5, 1.3]}}}, "in_rev-vdW-DF2": {"apart": {"iPr-amd*": "N to 2 Co; H to 1 Co; N to 1 Co", "NH3*": "N to 1 Co", "HiPr-amd*": "C to 1 Co; N to 2 Co; N to 1 Co", "NH2*": "N to 2 Co"}, "along_the_path": {"before": {"eV_against_the_top_on_the_structures_mesh": -0.45, "parting_N28–H29_Å": 1.03, "forming_N17–H29_Å": 2.01, "bonded": "N to 2 Co; N to 1 Co (×2)"}, "top": {"eV_against_the_top_on_the_structures_mesh": 0.0, "parting_N28–H29_Å": 1.42, "forming_N17–H29_Å": 1.2, "bonded": "C to 1 Co; N to 2 Co; N to 1 Co (×2)"}, "after": {"eV_against_the_top_on_the_structures_mesh": -0.45, "parting_N28–H29_Å": 2.74, "forming_N17–H29_Å": 1.03, "bonded": "C to 1 Co; N to 2 Co (×2); N to 1 Co"}}, "at_the_top": {"bonds_to_the_slab_Å": {"C5–Co(s)": [2.33], "N6–Co(s)": [2.0, 2.07], "N17–Co(s)": [2.08], "N28–Co(s)": [1.97]}, "own_bonds_Å": {"C1–C5": 1.52, "C5–N6": 1.39, "N6–C7": 1.5, "C7–C9": 1.53, "C7–C13": 1.53, "C5–N17": 1.4, "N17–C18": 1.49, "C18–C20": 1.52, "C18–C24": 1.54, "N17–H29": 1.2}, "bader_charge_e": -0.63, "bader_charges_e": {"C1": 0.01, "C5": 0.7, "N6": -1.06, "C7": 0.31, "C9": 0.02, "C13": 0.01, "N17": -1.07, "C18": 0.33, "C20": -0.0, "C24": 0.02, "N28": -1.09}, "work_function_eV": {"clean": 5.22, "with_it": 3.78}, "d_band_centre_of_the_bonded_atoms_when_clean_eV": -1.39, "moment_of_the_cell_μB": {"clean": 165.6, "with_it": 164.59}, "largest_move_of_a_slab_atom_Å": 0.18, "wavenumbers_cm-1": "773i 53 66 77 93 98 112 121 141 160 177 201 215 224 240 257 283 312 321 341 359 376 392 402 421 441 469 514 578 590 672 677 710 752 828 850 876 894 900 922 927 959 974 993 1083 1097 1103 1111 1137 1145 1217 1237 1259 1280 1312 1329 1335 1340 1353 1357 1366 1382 1406 1410 1417 1420 1426 1431 1442 1445 1450 1456 1500 1620 2641 2791 2914 2923 2934 2939 2951 2971 2977 2986 3001 3009 3010 3016 3018 3038 3048 3320 3401", "structure_Å": "C1 0.00 0.00 2.92; H2 0.14 0.07 4.01; H3 -0.62 0.84 2.59; H4 -0.56 -0.92 2.71; C5 1.32 -0.01 2.17; N6 1.94 1.14 1.72; C7 2.05 2.35 2.60; H8 2.41 3.17 1.92; C9 3.18 2.12 3.60; H10 3.33 3.03 4.21; H11 4.12 1.91 3.07; H12 2.95 1.28 4.27; C13 0.79 2.89 3.28; H14 1.02 3.91 3.63; H15 -0.05 2.97 2.57; H16 0.49 2.30 4.15; N17 2.10 -1.17 2.21; C18 1.78 -2.22 3.22; H19 0.71 -2.46 3.17; C20 2.57 -3.49 2.96; H21 2.31 -3.94 1.97; H22 3.66 -3.32 2.98; H23 2.33 -4.25 3.72; C24 2.15 -1.72 4.63; H25 1.65 -0.78 4.90; H26 1.88 -2.47 5.38; H27 3.24 -1.55 4.69; N28 4.69 -0.97 2.04; H29 3.28 -1.00 2.23; H30 5.23 -1.72 2.50; H31 5.11 -0.08 2.36; Co(s) 0.74 0.94 0.13; Co(s) 3.19 0.95 0.09; Co(s) 1.93 -1.32 0.15; Co(s) 4.52 -1.22 0.10"}}, "notes": ["Whatever has over nine atoms other than H is in a wider cell than the rest. Each energy is taken against its own cell's clean slab."], "run_times": ["a search for a fragment's poses with the learned potential PET-MAD (127 atoms): 1,775 s on 16 vCPUs (Intel Xeon).", "a search for a step's saddles with the learned potential PET-MAD (131 atoms): 1,059 s on 16 vCPUs (AMD EPYC).", "rev-vdW-DF2 search for a saddle and its ends in our DFT code, with the learned potential PET-MAD choosing the steps, 2 runs (131 atoms): 3,662 to 5,248 s each on 16 vCPUs (AMD EPYC, Intel Xeon).", "rev-vdW-DF2 relaxation of a slab in our DFT code (100 atoms): 225 s on 16 vCPUs (AMD EPYC).", "rev-vdW-DF2 single point on a slab in our DFT code, with a search for lower electronic states, 3 runs (100 to 131 atoms): 404 to 685 s each on 16 vCPUs (AMD EPYC, Intel Xeon).", "r²SCAN+rVV10 single point on a slab in our DFT code, with a search for lower electronic states, 2 runs (100 to 131 atoms): 836 to 1,917 s each on 16 vCPUs (Intel Xeon).", "optB88-vdW single point on a slab in our DFT code, with a search for lower electronic states, 2 runs (100 to 131 atoms): 289 to 1,816 s each on 16 vCPUs (AMD EPYC, Intel Xeon).", "RPBE single point on a slab in our DFT code, with a search for lower electronic states, 2 runs (100 to 131 atoms): 297 to 298 s each on 16 vCPUs (AMD EPYC).", "searches for saddles and their ends with a learned potential, and not DFT (131 atoms): 21 s on one shared H100.", "rev-vdW-DF2 force constants of an adsorbate by finite differences in our DFT code, 6 runs (131 atoms): 1,583 to 4,070 s each on 16 vCPUs (AMD EPYC, Intel Xeon)."]}